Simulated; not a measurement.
{"formula": "RhP3", "space_group": "Im-3", "property": "phonon spectrum", "method": {"name": "harmonic phonons by finite displacements in r²SCAN", "program": "The DFT code for the forces and phonopy 4.13 for the interpolation, with our own scripts for the force constants and sums", "known_error": "In our tests on crystals that r²SCAN makes metals without moments, the entropy at 298 K was typically 2% from the measured one and at worst 13% too low (13 crystals), the highest optical frequency at Γ, without any longitudinal shift, typically 4% and at worst 14% (14), and the zone's boundary wasn't tested."}, "notes": ["The force constants are from frozen waves at 3 distinct wavevectors, on a superlattice that is at least 13 Å across.", "The electrons are smeared by 0.15 eV, which weakens any anomaly that comes from the Fermi surface.", "The sums over the modes are given whether or not the crystal survives to each temperature, and leave out anharmonicity, thermal expansion and the electrons' part.", "The k-points can move a metal's low modes far: in our tests a denser mesh raised one by half in one metal, and made a large imaginary one real in another.", "An instability that the Fermi surface causes between the calculated wavevectors could be missed, as could a weak one to a uniform strain.", "The Debye temperature is that of a Debye spectrum with the same mean frequency, and can lie far from the usual one, which rests on the sound waves.", "The dispersion's lines are in the reciprocal axes of the conventional cell, and run from Γ up to the wave that doubles the primitive cell. A point with * is interpolated, which is least sure for the lowest branches, and can make a real mode imaginary."], "caution": "Some of these results are doubtful; see the notes after them.", "structure": {"cell": {"a": 8.026}, "sites": [["Rh", "8c", 0.25, 0.25, 0.25], ["P", "24g", 0, 0.1396, 0.355]], "relaxed_in": "r²SCAN", "starting_structure": "a calculated one from the Materials Project"}, "values": {"has_imaginary_modes": false, "highest_frequency_cm-1": 483, "optical_frequencies_at_gamma_cm-1": [179, 189, 189, 205, 205, 205, 210, 210, 210, 225, 225, 225, 239, 239, 239, 285, 285, 285, 314, 314, 314, 347, 347, 347, 367, 367, 369, 369, 369, 387, 393, 403, 403, 403, 416, 416, 426, 426, 426, 451, 466, 466, 477, 477, 477], "frequencies_at_zone_boundary_cm-1": {"N": [118, 120, 129, 140, 167, 178, 184, 197, 201, 202, 202, 219, 230, 234, 237, 237, 247, 260, 268, 269, 274, 321, 325, 326, 352, 353, 360, 367, 376, 379, 380, 381, 383, 391, 393, 393, 395, 398, 402, 405, 435, 453, 459, 459, 460, 468, 471, 472], "H": [125, 125, 125, 164, 164, 164, 209, 209, 209, 211, 211, 211, 228, 228, 228, 232, 232, 233, 274, 274, 274, 329, 329, 329, 369, 369, 369, 376, 376, 376, 382, 382, 387, 387, 387, 389, 389, 389, 398, 398, 399, 461, 462, 462, 462, 467, 467, 483]}, "dispersion_cm-1": {"(ζ, 0, 0)": {"ζ = 0": [0, 0, 0, 179, 189, 189, 205, 205, 205, 210, 210, 210, 225, 225, 225, 239, 239, 239, 285, 285, 285, 313, 313, 313, 347, 347, 347, 367, 367, 369, 369, 369, 387, 393, 403, 403, 403, 416, 416, 426, 426, 426, 451, 466, 466, 477, 477, 477], "ζ = 1/2*": [91, 92, 147, 148, 166, 178, 179, 198, 206, 206, 211, 219, 229, 229, 234, 237, 243, 256, 271, 273, 273, 320, 323, 326, 352, 356, 360, 368, 369, 374, 378, 380, 389, 391, 393, 395, 397, 400, 409, 410, 414, 458, 461, 463, 464, 467, 470, 472], "ζ = 1": [125, 125, 125, 164, 164, 164, 209, 209, 209, 211, 211, 211, 228, 228, 228, 232, 232, 233, 274, 274, 274, 329, 329, 329, 369, 369, 369, 376, 376, 376, 382, 382, 387, 387, 387, 389, 389, 389, 398, 398, 399, 461, 462, 462, 462, 467, 467, 483]}, "(ζ, ζ, 0)": {"ζ = 0": [0, 0, 0, 179, 189, 189, 205, 205, 205, 210, 210, 210, 225, 225, 225, 239, 239, 239, 285, 285, 285, 313, 313, 313, 347, 347, 347, 367, 367, 369, 369, 369, 387, 393, 403, 403, 403, 416, 416, 426, 426, 426, 451, 466, 466, 477, 477, 477], "ζ = 1/4*": [67, 70, 110, 161, 178, 181, 187, 199, 204, 205, 212, 216, 231, 231, 237, 239, 241, 244, 276, 277, 280, 317, 320, 321, 348, 349, 355, 368, 370, 373, 373, 374, 388, 393, 397, 399, 399, 400, 407, 419, 434, 443, 455, 462, 463, 473, 473, 474], "ζ = 1/2": [118, 120, 129, 140, 167, 178, 184, 197, 201, 202, 202, 219, 230, 234, 237, 237, 247, 260, 268, 269, 274, 321, 325, 326, 352, 353, 360, 367, 376, 379, 380, 381, 383, 391, 393, 393, 395, 398, 402, 405, 435, 453, 459, 459, 460, 468, 471, 472]}, "(ζ, ζ, ζ)": {"ζ = 0": [0, 0, 0, 179, 189, 189, 205, 205, 205, 210, 210, 210, 225, 225, 225, 239, 239, 239, 285, 285, 285, 313, 313, 313, 347, 347, 347, 367, 367, 369, 369, 369, 387, 393, 403, 403, 403, 416, 416, 426, 426, 426, 451, 466, 466, 477, 477, 477], "ζ = 1/2*": [133, 133, 146, 146, 146, 178, 178, 178, 197, 214, 214, 214, 236, 236, 236, 245, 245, 250, 271, 271, 271, 326, 326, 326, 355, 355, 355, 376, 376, 376, 379, 379, 383, 383, 383, 400, 400, 400, 400, 428, 428, 428, 462, 462, 462, 467, 467, 473], "ζ = 1": [125, 125, 125, 164, 164, 164, 209, 209, 209, 211, 211, 211, 228, 228, 228, 232, 232, 233, 274, 274, 274, 329, 329, 329, 369, 369, 369, 376, 376, 376, 382, 382, 387, 387, 387, 389, 389, 389, 398, 398, 399, 461, 462, 462, 462, 467, 467, 483]}}, "density_of_states": {"bin_width_cm-1": 25, "percent_of_modes": [0, 0, 0, 1, 2, 4, 4, 5, 9, 11, 7, 1, 4, 3, 10, 18, 6, 2, 13, 0]}, "mean_frequency_cm-1": 314, "mean_frequency_by_element_cm-1": {"Rh": 216, "P": 346}, "debye_temperature_of_the_mean_frequency_K": 602, "widest_gap_cm-1": 28, "branch_groups": [{"branches": 21, "range_cm-1": [0, 285], "kinetic_energy_percent": {"P": 51, "Rh": 49}}, {"branches": 3, "range_cm-1": [313, 330], "kinetic_energy_percent": {"P": 90, "Rh": 10}}, {"branches": 24, "range_cm-1": [347, 483], "kinetic_energy_percent": {"P": 94}}], "zero_point_energy_meV_per_atom": 58.3, "vibrational_free_energy_meV_per_atom": {"50 K": 58, "100 K": 57, "200 K": 50, "298 K": 34, "600 K": -52, "1000 K": -222}, "vibrational_entropy_J_per_K_mol_atoms": {"50 K": 0.5, "100 K": 3.2, "200 K": 11.5, "298 K": 18.9, "600 K": 34.5, "1000 K": 46.9}, "isochoric_heat_capacity_J_per_K_mol_atoms": {"50 K": 1.6, "100 K": 7.2, "200 K": 16.5, "298 K": 20.4, "600 K": 23.7, "1000 K": 24.5}, "isochoric_specific_heat_at_298_K_J_per_g_K": 0.417, "mean_on_site_force_constant_N_per_m": {"Rh": 319, "P": 235}, "rms_displacement_along_one_axis_at_298_K_Å": {"Rh": 0.05, "P": 0.06}, "rms_displacement_along_one_axis_at_0_K_Å": {"Rh": 0.029, "P": 0.042}}, "ground_state": {"method": "r²SCAN", "program": "dft", "energy_above_hull_meV_per_atom": 0, "magnetic_order": "none"}, "notes_on_the_results": {"notes": ["The zone's boundary is listed only where a wave doubles the cell. The softest mode there has 59% of its kinetic energy on Rh and 41% on P, and moves the atoms mostly across the wavevector. Rh moves furthest.", "It's calculated as a metal, without LO–TO splitting, so if the real crystal has a gap, the top of each band of modes may be too low.", "The remaining notes are on the crystal's structure and ground state.", "The ground state's bands, in r²SCAN, touch or overlap only slightly, and that functional can close a real gap."]}, "run_times": {"this_property": ["r²SCAN single point (16 atoms, 432 k-points): 20 s on 4 vCPUs (AMD EPYC).", "r²SCAN single point, 23 runs: from 40 s (16 atoms, 432 k-points) to 97 s (32 atoms, 6×6×6 k-mesh) on 16 vCPUs (AMD EPYC), summing to 27 min.", "phonopy, phonon spectrum and thermal properties from given force constants (16 atoms): 2 s on 4 vCPUs (AMD EPYC).", "phonopy, phonon density of states from given force constants (16 atoms): 2 s on 4 vCPUs (AMD EPYC).", "phonopy, phonon dispersion from given force constants (16 atoms): 2 s on 4 vCPUs (AMD EPYC).", "Together these used 7.1 vCPU-hours."]}}